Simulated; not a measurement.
{"formula": "ZnAl10O16", "space_group": "R3m", "property": "point defect", "of": {"defect": "Al on Zn's site"}, "method": {"name": "DD-RSH-CAM supercell at one k-point, with the atoms held where r²SCAN left them after a search in PBEsol, and corrected for its size", "program": "VASP 6.6.1, with our DFT code for the band gap and the permittivities, and pydefect 0.10.1 for the correction"}, "notes": ["Charges from +1 to −1 were calculated, in a supercell of 81 atoms whose images lie 9.6 Å apart. There, at one mean-value k-point, away from Γ, VASP relaxed eleven defect structures with PBEsol, and then, with r²SCAN, the best at each charge that the defect held. A relaxation stops, often at its first step in the second functional, once it is predicted to gain under 4 meV more in the first or 8 meV in the second, and that gain is counted. One that runs out of steps may have up to 50 meV left. The size correction (after Kumagai and Oba) uses a static permittivity of 8.4 to 8.6 by axis.", "But for a few atoms, the crystal's cell is nearly 2 copies of a smaller one. The smaller cell's bands and phonon branches are folded into this one's zone, so a gap may be direct, or a state or mode lie at Γ, only by that folding.", "Only the nearest neighbours are listed, so longer bonds may be left out.", "In our tests on nine oxides of Zn, Cd or main-group metals, DD-RSH-CAM's gap was always wider than the measured one, by 0.7 eV on average. So this gap may be too wide, and levels may lie nearer one edge or both than is given.", "The remaining notes are on the crystal's structure and ground state.", "The gap in r²SCAN is typically 20 to 30% too narrow, by our tests."], "caution": "Some of these results are doubtful; see the notes after them.", "structure": {"cell": {"a": 5.656, "c": 27.116}, "sites": [["Zn", "3a", 0, 0, 0.0002], ["Al", "3a", 0, 0, 0.1185], ["Al", "3a", 0, 0, 0.3118], ["Al", "3a", 0, 0, 0.5001], ["Al", "3a", 0, 0, 0.6213], ["Al", "9b", 0.1615, 0.8385, 0.8895], ["Al", "9b", 0.1686, 0.8314, 0.3968], ["O", "3a", 0, 0, 0.1874], ["O", "3a", 0, 0, 0.4344], ["O", "3a", 0, 0, 0.6878], ["O", "3a", 0, 0, 0.9273], ["O", "9b", 0.1542, 0.8458, 0.2676], ["O", "9b", 0.165, 0.835, 0.7629], ["O", "9b", 0.166, 0.834, 0.5237], ["O", "9b", 0.1875, 0.8125, 0.0217]], "relaxed_in": "r²SCAN", "starting_structure": "a calculated one from the Materials Project"}, "values": {"host_band_gap_eV": 8.5, "stable_charges": [1, -1], "further_charges_may_be_stable": true, "transition_levels": [{"charges": "+1/-1", "above_valence_band_eV": 8.01, "below_conduction_band_eV": 0.5}]}, "ground_state": {"method": "r²SCAN", "program": "our DFT code", "energy_above_hull_meV_per_atom": 29, "magnetic_order": "none"}, "notes_on_the_results": {"notes": ["VASP then ran DD-RSH-CAM on three of the defect's structures and on the perfect cell, with the atoms held. Those are the states that were stable in r²SCAN or might become so, and the hybrid hasn't tested any other charge. The valence-band top is the perfect cell's highest level, moved by r²SCAN's step from its k-point to the true top, and the gap of 8.5 eV is DD-RSH-CAM's by our DFT code. DD-RSH-CAM's share of exact exchange falls from 100% at short range to 33% at long range, which is the inverse of the crystal's electronic permittivity, and is half way between at 0.3 Å.", "As the Fermi level rises through the gap, the defect's charge goes from +1 to −1. (+1/−1) lies 8.01 eV above the valence-band top and 0.50 eV below the conduction-band bottom. It takes more than one electron at once (negative U), and there the charge 0 lies 0.42 eV higher by a hydrogen-like estimate.", "Counting from the valence-band top, the study from r²SCAN's energies, in HSE06's gap of 6.4 eV, has (+1/0) shallow, about 0.077 eV from the conduction-band bottom by a hydrogen-like model.", "At a charge of +1, it has 4 O at 1.79 to 1.82 Å, where Zn had 4 O at 1.93 to 1.98 Å. At a charge of −1, it has 4 O at 1.86 to 2.07 Å, where Zn had 4 O at 1.93 to 1.98 Å, and lies 0.4 Å off the site.", "In DD-RSH-CAM some of the charge is in a band at a charge of 0, so that state is left out.", "A charge of 0 came out stable in r²SCAN, and here its energy is only an estimate, so the level that skips it may be false."], "on_the_method": {"known_error": "This sort of defect wasn't checked systematically, but donors' levels deeper than 0.1 eV were 0.4 eV from measured ones on average, and anion vacancies' 0.2 eV."}}, "run_times": {"this_property": ["Our DFT code, r²SCAN DFPT permittivity and Born charges with their ground state (27 atoms, 32 k-points, further k-points of its own for the field's response): 16 s on 16 vCPUs (AMD EPYC).", "Our DFT code, RPA@r²SCAN dielectric matrix at one q-point with its ground state (27 atoms, 4 k-points, 1,045 empty bands, 150 eV screening cutoff): 22 s on 16 vCPUs (AMD EPYC).", "Our DFT code, DD-RSH-CAM single point (27 atoms, 25 k-points): 37 s on 16 vCPUs (AMD EPYC).", "Our DFT code, DD-RSH-CAM's screened stand-in single point with band energies (27 atoms, 25 k-points, bands at 1 k-point): 44 s on 16 vCPUs (AMD EPYC).", "Our DFT code, r²SCAN single point (27 atoms, 32 k-points): 10 s on 4 vCPUs (Intel Xeon Platinum 8488C).", "Our DFT code, HSE06 single point with band energies (27 atoms, 25 k-points, bands at 1 k-point): 41 s on 16 vCPUs (AMD EPYC).", "Our DFT code, r²SCAN single point with band energies (27 atoms, 108 k-points, bands at 4 k-points): 18 s on 4 vCPUs (AMD EPYC).", "Our DFT code, r²SCAN DFPT Γ-point phonons, permittivity and Born charges with their ground state (27 atoms, 32 k-points, further k-points of its own for the field's response): 43 s on 16 vCPUs (AMD EPYC).", "pydefect, finite-size charge corrections, 12 runs: 2 s each on 4 vCPUs (AMD EPYC), summing to 24 s.", "Its runs, timed or not, include those on the perfect crystal, and the semilocal search for the defect's structures."]}}